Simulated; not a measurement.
{"formula": "Ga4Sb3As", "space_group": "I-42m", "property": "Seebeck coefficient against doping and temperature", "of": {"carriers": "holes"}, "method": {"name": "Boltzmann equation at a constant relaxation time, on r²SCAN's bands with spin–orbit coupling and without rVV10", "program": "The DFT code and BoltzTraP2 26.3.1", "known_error": "In our tests on 18 doped crystals with gaps under 1 eV in r²SCAN, it missed 76 measured coefficients by 24 μV/K in the median, and nine in ten by under 100."}, "notes": ["BoltzTraP2 interpolated the bands from 191 k-points that symmetry leaves distinct, and misses further points near the edges by about 1 meV.", "The undoped values hang on the gap, and the coefficient above all on the assumption that electrons and holes have the same relaxation time. At 300 K they hold only for a perfect crystal, since a real one's defects can outnumber so few carriers.", "Each mass is that of one parabolic band with as many holes and the same conductivity or Seebeck coefficient. Those are of the holes alone, and count the undoped crystal's own among them.", "The values without an axis are for grains of all orientations side by side.", "While one sign of carrier conducts, the coefficient depends on how the relaxation time changes with energy, and not on its length. The second set of values has scattering in proportion to the density of states, which in doped crystals missed measurements by more, nearly always falling short, and sometimes had the wrong sign.", "Doping only moves the Fermi level in the static crystal's bands, which is crude at 10²¹ per cm³. Phonon drag and polarons are left out, and whether the crystal can be so doped or so heated isn't calculated.", "The remaining notes are on the crystal's structure and ground state.", "Without spin–orbit coupling, a narrow gap in r²SCAN+rVV10 of a compound of Sb, Te, Hg or Tl can be too wide as well as too narrow.", "With spin–orbit coupling a gap in r²SCAN+rVV10 is usually too narrow, so it needn't be nearer the real one than the gap without."], "caution": "Some of these results are doubtful; see the notes after them.", "values": {"net_doping_per_cm3": [1e+18, 1e+19, 1e+20, 1e+21], "seebeck_coefficient_microvolt_per_K": {"300 K": [394, 207, 72, null], "600 K": [268, 300, 137, 55], "900 K": [-88, 259, 190, 80]}, "seebeck_coefficient_with_scattering_by_density_of_states_microvolt_per_K": {"300 K": [326, 151, 35, null], "600 K": [-211, 200, 76, 19], "900 K": [-183, -36, 108, 29]}, "seebeck_coefficient_by_axis_microvolt_per_K": {"a": {"300 K": [394, 207, 72, null], "600 K": [263, 300, 137, 57], "900 K": [-99, 255, 190, 82]}, "c": {"300 K": [394, 206, 72, null], "600 K": [279, 299, 136, 52], "900 K": [-64, 267, 188, 77]}}, "conductivity_over_relaxation_time_1e18_per_ohm_m_s": {"300 K": [0.088, 0.86, 7.7, null], "600 K": [0.11, 0.8, 7.4, 59], "900 K": [0.6, 0.89, 7.1, 58]}, "conductivity_over_relaxation_time_by_axis_1e18_per_ohm_m_s": {"a": {"300 K": [0.087, 0.86, 7.7, null], "600 K": [0.11, 0.8, 7.4, 60], "900 K": [0.61, 0.89, 7.1, 59]}, "c": {"300 K": [0.089, 0.87, 7.8, null], "600 K": [0.11, 0.81, 7.5, 57], "900 K": [0.57, 0.89, 7.1, 56]}}, "undoped_seebeck_coefficient_microvolt_per_K": {"300 K": -417, "600 K": -207, "900 K": -151}, "undoped_seebeck_coefficient_with_scattering_by_density_of_states_microvolt_per_K": {"300 K": -534, "600 K": -265, "900 K": -182}, "undoped_seebeck_coefficient_by_axis_microvolt_per_K": {"a": {"300 K": -419, "600 K": -214, "900 K": -161}, "c": {"300 K": -411, "600 K": -190, "900 K": -128}}, "undoped_conductivity_over_relaxation_time_1e18_per_ohm_m_s": {"300 K": 0.0013, "600 K": 0.1, "900 K": 0.64}, "undoped_conductivity_over_relaxation_time_by_axis_1e18_per_ohm_m_s": {"a": {"300 K": 0.0013, "600 K": 0.1, "900 K": 0.65}, "c": {"300 K": 0.0012, "600 K": 0.1, "900 K": 0.6}}, "undoped_carriers_of_each_sign_per_cm3": {"300 K": 2300000000000000.0, "600 K": 3.2e+17, "900 K": 2.4e+18}, "fermi_level_below_the_valence_band_top_eV": {"300 K": [-0.05, 0.02, 0.15, null], "600 K": [-0.16, -0.03, 0.13, 0.5], "900 K": [-0.21, -0.11, 0.1, 0.48]}, "conductivity_mass_in_electron_masses": {"300 K": [0.32, 0.33, 0.36, null], "600 K": [0.35, 0.35, 0.38, 0.48], "900 K": [0.38, 0.38, 0.4, 0.48]}, "seebeck_mass_in_electron_masses": {"300 K": [0.46, 0.47, 0.54, null], "600 K": [0.51, 0.52, 0.58, 0.93], "900 K": [0.58, 0.58, 0.64, 0.93]}, "highest_power_factor_over_relaxation_time_1e10_W_per_m_K2_s": {"300 K": 4.7, "600 K": 18, "900 K": 38}, "doping_at_that_power_factor_per_cm3": {"300 K": 9e+20, "600 K": 1e+21, "900 K": 1e+21}, "seebeck_coefficient_at_that_power_factor_microvolt_per_K": {"300 K": 30, "600 K": 55, "900 K": 80}, "with_a_coefficient_of_at_least_100_microvolt_per_K": {"highest_power_factor_over_relaxation_time_1e10_W_per_m_K2_s": {"300 K": 4.3, "600 K": 15, "900 K": 36}, "doping_at_that_power_factor_per_cm3": {"300 K": 4e+19, "600 K": 2e+20, "900 K": 6e+20}, "seebeck_coefficient_at_that_power_factor_microvolt_per_K": {"300 K": 117, "600 K": 100, "900 K": 101}}, "gap_of_these_bands_eV": 0.33}, "structure": {"cell": {"a": 5.991, "c": 11.97}, "sites": [["Ga", "8i", 0.2371, 0.2371, 0.3794], ["Sb", "2a", 0, 0, 0], ["Sb", "4d", 0, 0.5, 0.25], ["As", "2b", 0, 0, 0.5]], "relaxed_in": "r²SCAN+rVV10", "starting_structure": "a calculated one from the Open Quantum Materials Database"}, "ground_state": {"method": "r²SCAN+rVV10", "program": "dft", "energy_above_hull_meV_per_atom": 15, "magnetic_order": "none"}, "notes_on_the_results": {"notes": ["The undoped crystal's own electrons and holes change the coefficient by 10 μV/K or more up to 10¹⁸ per cm³ at 600 K and up to 10¹⁹ at 900 K, and the second set's often at heavier doping and lower temperature too. Those values, of which some even have their sign reversed, hang on the gap, and on giving electrons and holes the same relaxation time. r²SCAN usually makes a gap too narrow. HSE06 gives these bands a gap of 0.73 eV.", "The bands have a gap of 0.33 eV, against a gap of 0.52 eV without spin–orbit coupling.", "Within 0.3 eV of their top, the valence bands have maxima at Γ (one valley, shared by 2 bands).", "A null Seebeck coefficient at one doping is where the Fermi level would lie over 0.5 eV beyond the gap, which wasn't calculated.", "The highest power factor is sought among the dopings of 10¹⁷ to 10²¹ per cm³ that give the coefficient the carriers' own sign, and leave the Fermi level within 0.5 eV of the gap. At 600 and 900 K it is still rising at one of those limits. At 300, 600 and 900 K its coefficient is under 100 μV/K in size, so the carriers' own conduction of heat would leave a poor thermoelectric."]}, "run_times": {"this_property": ["r²SCAN single point, 2 runs (8 atoms): 8 s (75 k-points) and 8 s (200 k-points) on 4 vCPUs (Intel Xeon 6975P-C).", "r²SCAN single point with band energies, 2 runs (8 atoms, 147 k-points): 7 s (bands at 3 k-points) and 19 s (bands at 70 k-points) on 4 vCPUs.", "r²SCAN+SOC single point with band energies, 4 runs (8 atoms, 5×5×5 k-mesh): from 39 s (bands at 16 k-points) to 79 s (bands at 95 k-points) on 4 vCPUs, summing to 4.3 min.", "BoltzTraP2, band interpolation and Boltzmann transport (8 atoms, 16 bands, 191 irreducible k-points): 11 s on 4 vCPUs (AMD EPYC).", "BoltzTraP2, band interpolation and search for valleys (8 atoms, 16 bands, 191 irreducible k-points): 8 s on 4 vCPUs (AMD EPYC).", "Together these used 21 vCPU-minutes."]}}